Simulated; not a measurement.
{"formula": "NaIO3", "space_group": "Pnma", "property": "Seebeck coefficient against doping and temperature", "of": {"carriers": "holes"}, "method": {"name": "Boltzmann equation at a constant relaxation time, on HSE06's bands with spin–orbit coupling, as our own script fitted them to its levels and r²SCAN's", "program": "The DFT code and BoltzTraP2 26.3.1", "known_error": "In our only tests with gaps over 1 eV in r²SCAN, on three oxides and TiCoSb, whose gaps reach 2.2 eV, it fell short of all 14 measured coefficients, typically by a third."}, "notes": ["BoltzTraP2 interpolated the bands from 137 k-points that symmetry leaves distinct, and misses further points near the edges by about 2 meV.", "Each mass is that of one parabolic band with as many holes and the same conductivity or Seebeck coefficient.", "The values without an axis are for grains of all orientations side by side.", "While one sign of carrier conducts, the coefficient depends on how the relaxation time changes with energy, and not on its length. The second set of values has scattering in proportion to the density of states, which in doped crystals missed measurements by more, nearly always falling short, and sometimes had the wrong sign.", "Doping only moves the Fermi level in the static crystal's bands, which is crude at 10²¹ per cm³. Phonon drag and polarons are left out, and whether the crystal can be so doped or so heated isn't calculated.", "The remaining notes are on the crystal's structure and ground state.", "The gap in r²SCAN is typically 20 to 30% too narrow, by our tests."], "caution": "Some of these results are doubtful; see the notes after them.", "structure": {"cell": {"a": 6.4, "b": 8.066, "c": 5.726}, "sites": [["Na", "4a", 0, 0, 0], ["I", "4c", 0.0108, 0.25, 0.4887], ["O", "4c", 0.0938, 0.25, 0.7904], ["O", "8d", 0.1654, 0.0823, 0.3643]], "relaxed_in": "r²SCAN", "starting_structure": "a measured one from the Crystallography Open Database"}, "values": {"net_doping_per_cm3": [1e+18, 1e+19, 1e+20, 1e+21], "seebeck_coefficient_microvolt_per_K": {"300 K": [656, 458, 265, 110], "600 K": [745, 547, 350, 161], "900 K": [784, 586, 388, 192]}, "seebeck_coefficient_with_scattering_by_density_of_states_microvolt_per_K": {"300 K": [598, 401, 211, 91], "600 K": [703, 505, 310, 134], "900 K": [748, 549, 352, 158]}, "seebeck_coefficient_by_axis_microvolt_per_K": {"a": {"300 K": [662, 464, 271, 114], "600 K": [749, 550, 353, 161], "900 K": [783, 584, 386, 188]}, "b": {"300 K": [625, 427, 233, 110], "600 K": [752, 554, 360, 192], "900 K": [825, 626, 430, 243]}, "c": {"300 K": [660, 462, 268, 104], "600 K": [738, 540, 342, 150], "900 K": [771, 573, 374, 176]}}, "conductivity_over_relaxation_time_1e18_per_ohm_m_s": {"300 K": [0.013, 0.13, 1.3, 12], "600 K": [0.012, 0.12, 1.2, 12], "900 K": [0.011, 0.11, 1.0, 9.9]}, "conductivity_over_relaxation_time_by_axis_1e18_per_ohm_m_s": {"a": {"300 K": [0.019, 0.19, 1.9, 18], "600 K": [0.018, 0.18, 1.8, 18], "900 K": [0.016, 0.16, 1.6, 15]}, "b": {"300 K": [0.0056, 0.056, 0.53, 3.5], "600 K": [0.0044, 0.044, 0.44, 4.1], "900 K": [0.0043, 0.043, 0.43, 4.2]}, "c": {"300 K": [0.015, 0.15, 1.5, 14], "600 K": [0.014, 0.14, 1.4, 13], "900 K": [0.011, 0.11, 1.1, 10]}}, "fermi_level_below_the_valence_band_top_eV": {"300 K": [-0.13, -0.07, -0.01, 0.09], "600 K": [-0.32, -0.2, -0.08, 0.07], "900 K": [-0.54, -0.36, -0.18, 0.02]}, "conductivity_mass_in_electron_masses": {"300 K": [2.1, 2.1, 2.1, 2.4], "600 K": [2.3, 2.3, 2.3, 2.4], "900 K": [2.7, 2.7, 2.7, 2.9]}, "seebeck_mass_in_electron_masses": {"300 K": [3.5, 3.5, 3.6, 4.0], "600 K": [3.5, 3.5, 3.5, 3.4], "900 K": [3.2, 3.2, 3.2, 3.0]}, "highest_power_factor_over_relaxation_time_1e10_W_per_m_K2_s": {"300 K": 14, "600 K": 30, "900 K": 36}, "doping_at_that_power_factor_per_cm3": {"300 K": 1e+21, "600 K": 9e+20, "900 K": 1e+21}, "seebeck_coefficient_at_that_power_factor_microvolt_per_K": {"300 K": 110, "600 K": 167, "900 K": 192}, "gap_of_these_bands_eV": 5.06}, "ground_state": {"method": "r²SCAN", "program": "dft", "energy_above_hull_meV_per_atom": 0, "magnetic_order": "none"}, "notes_on_the_results": {"notes": ["The bands are r²SCAN's, corrected by a fit to HSE06's own levels at 62 k-points. Near the edges the fit misses a point that is left out of it by about 21 meV, on average.", "The bands have a gap of 5.06 eV, against a gap of 4.14 eV in r²SCAN with spin–orbit coupling.", "Within 0.3 eV of their top, the valence bands have maxima at the zone-boundary point k = (0, 0.5, 0) (one valley, shared by 2 bands). Here k is in the reciprocal axes of the conventional cell. Near the valence band's top the fit misses one of HSE06's own levels by 115 meV, so a valley there may be only the fit's, and the holes' masses and coefficients may be well off. Valleys with a barrier of under 15 meV between them count as one.", "The highest power factor is sought among the dopings of 10¹⁷ to 10²¹ per cm³ that give the coefficient the carriers' own sign, and leave the Fermi level within 0.5 eV of the gap. At 300 and 900 K it is still rising at one of those limits."]}, "run_times": {"this_property": ["r²SCAN+SOC single point with band energies, 5 runs (20 atoms, 36 k-points): from 9 s (bands at 8 k-points) to 90 s (bands at 83 k-points) on 16 vCPUs, summing to 3.0 min.", "Gaussian-process model of a hybrid's correction to the bands, 5 runs: 1 to 3 s each on 4 vCPUs (AMD EPYC), summing to 10 s.", "HSE06+SOC single point with band energies, 8 runs (20 atoms, 18 k-points, light settings): from 76 s (bands at 6 k-points) to 2.0 min (bands at 9 k-points) on 32 vCPUs (Intel Xeon), summing to 13 min.", "BoltzTraP2, band interpolation and Boltzmann transport (20 atoms, 18 bands, 137 irreducible k-points): 5 s on 4 vCPUs (AMD EPYC).", "BoltzTraP2, band interpolation and search for valleys (20 atoms, 18 bands, 137 irreducible k-points): 3 s on 4 vCPUs (AMD EPYC).", "Together these used 7.7 vCPU-hours."]}}